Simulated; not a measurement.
{"formula": "Sr4Hf3O10", "space_group": "Cmce", "property": "dielectric response", "method": {"name": "r²SCAN perturbation theory, at 0 K", "program": "dft"}, "notes": ["The indices and the reflectance, at normal incidence, hold well below the gap and above the vibrations, and the polarisability is by Clausius and Mossotti's relation. A single permittivity is a mean over directions, and the single index and the reflectance follow from the mean electronic permittivity. The principal indices are listed lowest first, and the birefringence is their spread.", "Tensors have x along a and y in the plane of a and b, and a Born tensor is that of the atom at its site's listed position, with a row for each direction of the field. An element's sites are numbered in the structure's order.", "The listed frequencies are harmonic, at Γ and transverse, with each degenerate set given once, and a negative one is imaginary. Stability away from Γ wasn't calculated.", "The values leave out spin–orbit coupling.", "The remaining notes are on the crystal's structure and ground state.", "The gap in r²SCAN is typically 20 to 30% too narrow, by our tests."], "caution": "The crystal's structure or ground state is in some doubt; see the notes after the results.", "values": {"static_permittivity": null, "electronic_permittivity": 3.94, "ionic_permittivity": null, "refractive_index": 1.99, "principal_refractive_indices": [1.978, 1.979, 1.998], "birefringence": 0.02, "reflectance_below_the_gap": 0.109, "electronic_polarisability_Å3_per_formula_unit": 28.7, "static_permittivity_tensor": null, "electronic_permittivity_tensor": [[3.99, 0, 0], [0, 3.91, 0], [0, 0, 3.91]], "born_charges_e": [{"site": "Sr1", "mean": 2.5, "tensor": [[2.89, 0, 0], [0, 2.31, -0.08], [0, -0.08, 2.31]]}, {"site": "Sr2", "mean": 2.48, "tensor": [[2.57, 0, 0], [0, 2.43, 0.01], [0, 0.01, 2.43]]}, {"site": "Hf1", "mean": 5.53, "tensor": [[5.41, 0, 0], [0, 5.58, 0.34], [0, -0.34, 5.58]]}, {"site": "Hf2", "mean": 5.46, "tensor": [[5.27, 0, 0], [0, 5.56, -0.3], [0, 0.3, 5.56]]}, {"site": "O1", "mean": -2.65, "tensor": [[-4.29, 0, 0], [0, -1.83, 0], [0, 0, -1.83]]}, {"site": "O2", "mean": -2.49, "tensor": [[-3.64, 0, 0], [0, -1.91, 0], [0, -0.02, -1.91]]}, {"site": "O3", "mean": -2.68, "tensor": [[-1.85, 0, 0], [0, -3.1, -1.24], [0, -1.24, -3.1]]}, {"site": "O4", "mean": -2.69, "tensor": [[-1.83, 0.03, 0.03], [0.01, -3.12, 1.25], [0.01, 1.25, -3.12]]}], "infrared_active_frequencies_cm-1": [-51, 36, 47, 59, 64, 69, 95, 95, 109, 110, 130, 140, 149, 153, 158, 170, 175, 176, 185, 211, 212, 234, 240, 246, 260, 263, 264, 266, 270, 298, 312, 374, 377, 431, 516, 535, 535, 554, 554, 622, 705], "permittivity_that_each_adds": null, "other_optical_frequencies_cm-1": [-77, -52, 51, 57, 57, 68, 81, 83, 107, 107, 110, 122, 124, 128, 130, 138, 141, 148, 159, 169, 172, 177, 183, 207, 208, 209, 231, 247, 249, 252, 261, 264, 266, 273, 274, 275, 285, 337, 345, 394, 395, 424, 426, 433, 444, 491, 500, 553, 553, 560, 590, 594, 604, 622, 755, 802, 817, 824], "highest_polar_longitudinal_frequency_cm-1": 734}, "structure": {"cell": {"a": 29.566, "b": 5.734, "c": 5.734}, "sites": [["Sr", "8d", 0.2943, 0, 0], ["Sr", "8d", 0.4303, 0, 0], ["Hf", "4a", 0, 0, 0], ["Hf", "8d", 0.141, 0, 0], ["O", "8d", 0.0702, 0, 0], ["O", "8d", 0.2114, 0, 0], ["O", "8f", 0, 0.195, 0.305], ["O", "16g", 0.1399, 0.2, 0.7]], "relaxed_in": "r²SCAN", "starting_structure": "a calculated one from the Alexandria database"}, "ground_state": {"method": "r²SCAN", "program": "dft", "energy_above_hull_meV_per_atom": 10, "magnetic_order": "none"}, "notes_on_the_results": {"notes": ["The static permittivity is too unsure to count as a result. A vibration at Γ is imaginary, at 77i cm⁻¹, so in r²SCAN the crystal would distort, unless zero-point motion or heat holds it. The ions' response holds only at a minimum. Moving the atoms along the vibration at 77i cm⁻¹ would lower the space group to P2_1/c. From the electrons and the real vibrations alone, the static permittivity would be 18.0 along a, 48.9 along b and 54.1 along c, with a mean of 40.3.", "The lowest optical vibration's kinetic energy is 77% O and 23% Sr, and the highest one's 100% O.", "By site, the lowest vibration's kinetic energy is 27% O2, 24% O1, 18% O4 and 17% Sr1.", "The structure's symmetry forbids piezoelectricity.", "The remaining notes are on the crystal's structure and ground state.", "Learned potentials relaxed some other structures of this formula and put them higher, and DFT didn't calculate them, so one may still be lower."], "on_the_method": {"known_error": "In our tests against measurements, in r²SCAN, electronic permittivities under 5, in transition metals' compounds, were typically 10% off (4 crystals)."}}, "run_times": {"this_property": ["r²SCAN DFPT Γ-point phonons, permittivity and Born charges with their ground state (34 atoms, 20 k-points, further k-points of its own for the field's response): 1.8 min on 16 vCPUs (AMD EPYC)."]}}